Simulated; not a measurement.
{"formula": "V4Ru3Ir", "space_group": "Pmmm", "property": "electric field gradients and quadrupole couplings", "method": {"name": "r²SCAN", "program": "dft", "known_error": "These runs use the DFT code's usual PAW data, as the ground state did."}, "notes": ["The gradients are for atoms at rest. Vzz is the tensor's principal value of largest size. A coupling is the size of eQVzz/h, for the isotope's tabulated quadrupole moment Q (Stone, IAEA, INDC(NDS)-0833, 2021). A site's number counts its element's sites in the structure's order.", "Spin–orbit coupling is left out, which can move the gradients at and beside Ir. In our tests it moved some heavy elements' by next to nothing, and Bi's in Bi₂Se₃ by over half.", "The gradients are those of the magnetic state, whose order, uneven filling of the orbitals or slight distortion can give a site a gradient or an asymmetry that the structure's symmetry forbids. Where it makes a site's atoms differ, the largest is given. An NQR line leaves out the hyperfine field of that order, which would split it.", "The remaining notes are on the crystal's structure and ground state.", "r²SCAN can give a metal moments that are too large, or that the real one lacks, and can choose the wrong order."], "caution": "Some of these results are doubtful; see the notes after them.", "values": {"sites": {"V1": {"Vzz_1e21_V_per_m2": 0.38, "asymmetry": 0.32, "isotope": "51V", "quadrupole_coupling_size_MHz": 0.479, "highest_NQR_line_MHz": 0.102}, "V2": {"Vzz_1e21_V_per_m2": 0.84, "asymmetry": 0.79, "isotope": "51V", "quadrupole_coupling_size_MHz": 1.05, "highest_NQR_line_MHz": 0.211}, "V3": {"Vzz_1e21_V_per_m2": -0.3, "asymmetry": 0.17, "isotope": "51V", "quadrupole_coupling_size_MHz": 0.383, "highest_NQR_line_MHz": 0.082}, "Ru1": {"Vzz_1e21_V_per_m2": 0.84, "asymmetry": 0.9, "isotope": "101Ru", "quadrupole_coupling_size_MHz": 9.32, "highest_NQR_line_MHz": 2.5}, "Ru2": {"Vzz_1e21_V_per_m2": -0.55, "asymmetry": 0.25, "isotope": "101Ru", "quadrupole_coupling_size_MHz": 6.11, "highest_NQR_line_MHz": 1.81}, "Ir": {"Vzz_1e21_V_per_m2": 4.78, "asymmetry": 0.18, "Vzz_axis": "along a", "isotope": "191Ir", "quadrupole_coupling_size_MHz": 94.3, "highest_NQR_line_MHz": 47.4}}}, "structure": {"cell": {"a": 3.033, "b": 4.241, "c": 8.465}, "sites": [["V", "1a", 0, 0, 0], ["V", "1c", 0, 0, 0.5], ["V", "2r", 0, 0.5, 0.2461], ["Ru", "1f", 0.5, 0.5, 0], ["Ru", "2s", 0.5, 0, 0.251], ["Ir", "1h", 0.5, 0.5, 0.5]], "relaxed_in": "r²SCAN", "starting_structure": "a calculated one from the Alexandria database"}, "ground_state": {"method": "r²SCAN", "program": "dft", "energy_above_hull_meV_per_atom": 76, "magnetic_order": "ferromagnetic"}, "notes_on_the_results": {"notes": ["By Löwdin's projections in the DFT code, Ir's d orbitals hold 7.95 electrons, and dxy + dx²−y² − (dxz + dyz)/2 − dz² is −0.02, with z along the axis of Vzz. These counts move charge from anions to cations, so they compare only between sites with like neighbours, and to about 0.03 electron. A positive imbalance makes Vzz more positive, but uneven p orbitals, which aren't counted, often outweigh it.", "The gradient at Ir is less sure than the known error says.", "At V1, V2, V3, Ru1 and Ru2, a coarser mesh of k-points may change the gradient by up to a quarter, or by 0.04 × 10²¹ V/m² where it is small.", "Where the asymmetry is near 1, Vzz's sign and axis say little."]}, "run_times": {"this_property": ["r²SCAN single point with electric field gradients (8 atoms, 3,528 k-points, spin-polarised): 2.3 min on 16 vCPUs (Intel Xeon).", "r²SCAN single point with electric field gradients on a coarser k-mesh as a check (8 atoms, 1,650 k-points, spin-polarised): 79 s on 16 vCPUs (Intel Xeon).", "r²SCAN single point (8 atoms, 800 k-points, spin-polarised): 75 s on 16 vCPUs (Intel Xeon).", "Together these used 78 vCPU-minutes."]}}